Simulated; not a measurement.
{"formula": "K2PbNi(NO2)6", "space_group": "Fm-3", "property": "effective masses", "method": {"name": "r²SCAN+U without spin–orbit coupling or phonons, as the bare bands' conductivity masses, averaged over each edge's carriers at 300 K", "program": "The DFT code and BoltzTraP2 26.3.1"}, "notes": ["The distance to the next band is the least at one k-point, among the states within 0.1 eV of the edge.", "A density-of-states mass is that of one band with both spins which would hold as many carriers.", "Spin–orbit coupling on its heavy atoms can change the masses markedly.", "The moments are held in their order, which a real crystal may have lost at 300 K. Another order, even of nearly the same energy, can halve or double a heavy mass.", "These masses can depend strongly on the U, and with the same U two codes differed by a quarter in one of our tests. Real carriers in such a crystal may hop as small polarons, which are left out.", "The remaining notes are on the crystal's structure and ground state.", "In our tests on oxides of divalent Mn or Ni, the gap in r²SCAN with a U was mostly too narrow, by up to 1.8 eV.", "r²SCAN+U can choose the wrong magnetic order, or give one to a crystal that really has none."], "caution": "Some of these results are doubtful; see the notes after them.", "structure": {"cell": {"a": 10.564}, "sites": [["K", "8c", 0.25, 0.25, 0.25], ["Pb", "4a", 0, 0, 0], ["Ni", "4b", 0.5, 0.5, 0.5], ["N", "24e", 0.303, 0, 0], ["O", "48h", 0, 0.1009, 0.2422]], "relaxed_in": "r²SCAN+U (U = 2.4 eV on Ni)", "starting_structure": "a measured one from the Crystallography Open Database"}, "values": {"electron_mass_mₑ": 6.0, "electron_density_of_states_mass_mₑ": 6.0, "effective_density_of_conduction_states_at_300_K_per_cm3": 3.7e+20, "conduction_bottom_at": "X", "distance_to_the_next_conduction_band_of_its_spin_eV": 0.0, "distance_to_the_conduction_bottom_of_the_other_spin_eV": 0.08, "hole_mass_mₑ": 1.6, "hole_density_of_states_mass_mₑ": 2.6, "effective_density_of_valence_states_at_300_K_per_cm3": 1.1e+20, "valence_top_at": "X", "distance_to_the_next_valence_band_of_its_spin_eV": 0.17, "distance_to_the_valence_top_of_the_other_spin_eV": 0.61}, "ground_state": {"method": "r²SCAN+U", "program": "dft", "energy_above_hull_meV_per_atom": 112, "magnetic_order": "ferromagnetic", "kind_of_order_is_decided_in_this_method": false}, "notes_on_the_results": {"notes": ["The gap of these bands, 1.89 eV, is well under HSE06's, 3.24, but HSE06 can overstate the gaps of such compounds, so either may be the nearer.", "The remaining notes are on the crystal's structure and ground state.", "The magnetic order is undecided, since the lowest states are too close to rank with confidence. The spins lie 7.5 Å or more apart and hardly couple, so they would be paramagnetic at all but the lowest temperatures.", "The gap depends on the order: in r²SCAN+U and on the same k-points, another state, with opposed spins and no net moment, has a gap that is 0.23 eV wider."], "on_the_method": {"known_error": "We have no test on magnets or on bands as narrow as its electrons', whose masses depend strongly on the functional and the U, and whose real carriers often hop as small polarons."}}, "run_times": {"this_property": ["r²SCAN+U single point with band energies, 5 runs (22 atoms, 128 k-points, spin-polarised): from 10 s (bands at 18 k-points) to 86 s (bands at 320 k-points) on 16 vCPUs (AMD EPYC), summing to 3.9 min.", "BoltzTraP2, band interpolation and Boltzmann transport (22 atoms, 14 bands, 333 irreducible k-points): 7 s on 4 vCPUs (AMD EPYC).", "Together these used 63 vCPU-minutes."]}}